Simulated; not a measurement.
{"formula": "SrS2", "space_group": "I4/mcm", "property": "point defect", "of": {"defect": "P on S's site"}, "method": {"name": "HSE06 supercell at one k-point, with the atoms held where r²SCAN left them after a search in PBEsol, and corrected for its size", "program": "VASP 6.6.1, with our DFT code for the band gap and the permittivities, and pydefect 0.10.1 for the correction", "known_error": "Only two deep acceptors' levels were checked, which were 0.06 and 0.13 eV deeper than measured; it binds localised holes less deeply than our study in r²SCAN, by up to 2 eV in the widest gaps."}, "notes": ["Charges from +1 to −1 were calculated, in a supercell of 48 atoms whose images lie 11.6 Å apart. There, at one mean-value k-point, away from Γ, VASP relaxed eleven defect structures with PBEsol, and then, with r²SCAN, the best at each charge that the defect held. A relaxation stops, often at its first step in the second functional, once it is predicted to gain under 4 meV more in the first or 8 meV in the second, and that gain is counted. One that runs out of steps may have up to 50 meV left. The size correction (after Kumagai and Oba) uses a static permittivity of 9.2 to 9.5 by axis.", "Only the nearest neighbours are listed, so longer bonds may be left out.", "The remaining notes are on the crystal's structure and ground state.", "The measured crystal that matches it was made under high pressure, and may be only metastable at normal pressure.", "The gap in r²SCAN is typically 20 to 30% too narrow, by our tests."], "caution": "The crystal's structure or ground state is in some doubt; see the notes after the results.", "values": {"host_band_gap_eV": 2.35, "stable_charges": [0, -1], "further_charges_may_be_stable": true, "transition_levels": [{"charges": "0/-1", "above_valence_band_eV": 0.55, "below_conduction_band_eV": 1.8}]}, "structure": {"cell": {"a": 6.128, "c": 7.683}, "sites": [["Sr", "4a", 0, 0, 0.25], ["S", "8h", 0.1218, 0.6218, 0]], "relaxed_in": "r²SCAN", "starting_structure": "a measured one from the Crystallography Open Database"}, "ground_state": {"method": "r²SCAN", "program": "our DFT code", "energy_above_hull_meV_per_atom": 22, "magnetic_order": "none"}, "notes_on_the_results": {"notes": ["VASP then ran HSE06 on four of the defect's structures and on the perfect cell, with the atoms held. Those are the states that were stable in r²SCAN or might become so, and the hybrid hasn't tested any other charge. The valence-band top is the perfect cell's highest level, moved by r²SCAN's step from its k-point to the true top, and the gap of 2.4 eV is HSE06's by our DFT code.", "As the Fermi level rises through the gap, the defect's charge goes from 0 to −1. (0/−1) lies 0.55 eV above the valence-band top and 1.80 eV below the conduction-band bottom. No positive state was found to be stable in the gap (but no starting structure put a second hole into the first one's distortion).", "Counting from the valence-band top, the study from r²SCAN's energies, in the same gap, has (0/−1) at 0.76 eV. That study's energy at a charge of 0 isn't plain r²SCAN's, whose self-interaction tends to spread a carrier. The trapped hole's energy is taken from its orbital, as calculated in the same structure without that carrier.", "At a charge of −1, it has 2 S at 2.14 to 2.22 Å, where S had 1 S at 2.11 Å, and lies 0.4 Å off the site, and one S atom has moved 0.9 Å towards the defect's site. At a charge of 0, with one unpaired electron and 62% of the atoms' spin on one P, it has 2 S at 2.05 to 2.10 Å, where S had 1 S at 2.11 Å, and lies 0.5 Å off the site, and one S atom has moved 1.0 Å towards the defect's site.", "With self-interaction taken out, the study in r²SCAN traps a hole 0.76 eV from the valence-band top, at a charge of 0. Methods can differ by half an eV or more on such a carrier, even on one structure.", "The remaining notes are on the crystal's structure and ground state.", "Only estimates put some other structures of this formula higher, so one may still be lower. They rest partly on a stored DFT result in ABINIT's r²SCAN, shifted by a fit to the scale of our DFT code's r²SCAN, and partly on a structure that a learned potential relaxed, and DFT didn't."]}, "run_times": {"this_property": ["Our DFT code, r²SCAN single point (6 atoms, 75 k-points): 6 s on 4 vCPUs (Intel Xeon Platinum 8259CL).", "Our DFT code, HSE06 single point with band energies (6 atoms, 75 k-points, bands at 4 k-points): 20 s on 16 vCPUs (Intel Xeon).", "Our DFT code, r²SCAN single point with band energies (6 atoms, 5×5×5 k-mesh, bands at 4 k-points): 7 s on 4 vCPUs (Intel Xeon).", "Our DFT code, r²SCAN DFPT Γ-point phonons, permittivity and Born charges with their ground state (6 atoms, 5×5×5 k-mesh, further k-points of its own for the field's response): 10 s on 16 vCPUs (AMD EPYC).", "pydefect, finite-size charge corrections, 30 runs: 2 to 4 s each on 4 vCPUs (AMD EPYC), summing to 89 s.", "Its runs, timed or not, include those on the perfect crystal, and the semilocal search for the defect's structures."]}}